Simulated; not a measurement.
{"formula": "Y3Ti4O12", "space_group": "Pnma", "property": "magnetic ground state among collinear orders", "method": {"name": "r²SCAN+U (U = 1.4 eV on Ti)", "program": "dft", "known_error": "On oxides and halides with a U in our tests, it told rightly whether a magnet has a net moment or is an antiferromagnet in 158 of 184, missed measured ordered moments by 0.3 μB on average, and gave an order to 10 of 11 that really have none. Its competing phases and elements may have used any of our builds. Put on one zero, their energies agreed within 0.13 meV per atom in nine of ten, but about one magnetic run in fifty ended in another state."}, "notes": ["The moments are spins alone, and a site's is that within a sphere whose radius is about 0.4 of its atom's shortest bond.", "A label such as Ti1 counts that element's sites, in the structure's order.", "A U can give moments to a compound with one d electron that really has none, as it does the metal SrVO₃, and VO₂, whose ions really pair."], "caution": "Some of these results are doubtful; see the notes after them.", "structure": {"cell": {"a": 22.132, "b": 7.454, "c": 5.289}, "sites": [["Y", "4c", 0.0265, 0.25, 0.0476], ["Y", "4c", 0.1713, 0.25, 0.5851], ["Y", "4c", 0.292, 0.25, 0.0592], ["Ti", "8d", 0.0605, 0.5132, 0.5516], ["Ti", "8d", 0.1759, 0.5021, 0.0653], ["O", "4c", 0.0716, 0.25, 0.4525], ["O", "4c", 0.1945, 0.25, 0.1767], ["O", "4c", 0.3178, 0.25, 0.4791], ["O", "4c", 0.4425, 0.25, 0.1839], ["O", "8d", 0.0129, 0.5449, 0.2461], ["O", "8d", 0.1115, 0.07, 0.877], ["O", "8d", 0.1448, 0.5406, 0.3983], ["O", "8d", 0.2344, 0.0511, 0.7913]], "relaxed_in": "r²SCAN+U (U = 1.4 eV on Ti)", "starting_structure": "a guess, made by putting other elements into another crystal's structure, and relaxing or resizing it with learned potentials"}, "values": {"magnetic_order": "antiferromagnetic", "kind_of_order_is_decided_in_this_method": false, "net_moment_μB_per_formula_unit": 0.0, "site_moments_μB": {"Ti1": [0.33, -0.33]}, "list_of_orders": [{"order": "spins opposed in half of the Ti1–Ti1 pairs at 3.53 Å, half at 3.92 Å, none at 5.29 Å and half at 8.80 Å", "energy_meV_per_magnetic_atom": -0.4}, {"order": "the ground state's order (spins opposed in all of the Ti1–Ti1 pairs at 3.53 Å, all at 3.92 Å, none at 5.29 Å and none at 8.80 Å)", "energy_meV_per_magnetic_atom": -0.3}, {"order": "spins opposed in all of the Ti1–Ti1 pairs at 3.53 Å, all at 3.92 Å, none at 5.29 Å and all at 8.80 Å", "energy_meV_per_magnetic_atom": -0.3}, {"order": "spins opposed in all of the Ti1–Ti1 pairs at 3.53 Å, all at 3.92 Å, all at 5.29 Å and half at 8.80 Å", "energy_meV_per_magnetic_atom": -0.1}, {"order": "parallel spins", "energy_meV_per_magnetic_atom": 0}]}, "ground_state": {"method": "r²SCAN+U", "program": "dft", "energy_above_hull_meV_per_atom": 0}, "notes_on_the_results": {"notes": ["By their coarse meshes of k-points, the list's energies can be several meV off.", "The lowest orders that were compared lie within 1 meV per magnetic atom of each other, so in this method the crystal would order only below about 10 K, if at all, unless other pairs of spins couple more strongly.", "The magnetic order is undecided, since the lowest states are too close to rank with confidence. One of them has a net moment of 0.5 μB per formula unit, and the values are for another. Spins are parallel out to 2.74 Å, and opposed in all of the Ti1–Ti1 pairs at 3.53 Å and in all at 3.92 Å. The spins form alternating (010) layers, 3.7 Å apart. The pairs that O bridges at over 140° are Ti–O–Ti at 3.92 Å (147°), all opposed.", "This is the lowest state found from 31 collinear starts. The list's distances and energies, per magnetic atom, are from rougher runs with fewer k-points, on the structure relaxed from parallel spins. With the full k-points, and relaxed only where that promised a gain, this state lies 0.3 meV per magnetic atom below parallel spins. Relaxing this order promised next to no gain, so its structure is the one to which the parallel start relaxed. The order that is lowest in the list ends 0.2 meV per magnetic atom above this one. The gap depends on the order: in r²SCAN+U and on the same k-points, another state, with a net moment of 0.5 μB per formula unit, has a gap that is 0.07 eV narrower. The list leaves out further states, from 0.0 up. The atoms that count as magnetic here are half of the Ti."]}}